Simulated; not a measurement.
{"formula": "Ca2Ni4InSb3", "space_group": "P-4m2", "property": "Mössbauer parameters", "of": {"nucleus": "121Sb"}, "method": {"name": "r²SCAN", "program": "dft", "known_error": "In our tests its isomer shifts missed 16 measured ones by 0.5 mm/s on average, and its quadrupole couplings missed 83 measured ones of various elements, three of them Sb's, by 10% in the median."}, "notes": ["The parameters are for atoms at rest. Velocities are for the γ ray of 37.13 keV. The coupling is eQVzz, for the ground level's tabulated quadrupole moment Q of −543 mb (Stone, IAEA, INDC(NDS)-0833, 2021). A site's number counts its element's sites in the structure's order.", "The isomer shift is against InSb, from the density at the nucleus by a straight line that is fitted to the measured shifts of 16 sites. In our tests that line put InSb itself at +0.47 mm/s, and not at zero. How well it ranks similar crystals hasn't been tested.", "Spin–orbit coupling is left out, which can move the gradients at and beside In and Sb. In our tests it moved some heavy elements' by next to nothing, and Bi's in Bi₂Se₃ by over half."], "caution": "Some of these results are doubtful; see the notes after them.", "values": {"sites": {"Sb1": {"isomer_shift_mm_per_s": 1.63, "quadrupole_coupling_mm_per_s": 5.0, "Vzz_1e21_V_per_m2": -11.4, "asymmetry": 0, "Vzz_axis": "along c"}, "Sb2": {"isomer_shift_mm_per_s": 2.04, "quadrupole_coupling_mm_per_s": -0.2, "Vzz_1e21_V_per_m2": 0.45, "asymmetry": 0.13, "Vzz_axis": "at right angles to c"}}, "mean_isomer_shift_mm_per_s": 1.9}, "structure": {"cell": {"a": 4.342, "c": 10.32}, "sites": [["Ca", "2g", 0, 0.5, 0.2388], ["Ni", "1a", 0, 0, 0], ["Ni", "1b", 0.5, 0.5, 0], ["Ni", "2g", 0, 0.5, 0.6324], ["In", "1c", 0.5, 0.5, 0.5], ["Sb", "1d", 0, 0, 0.5], ["Sb", "2g", 0, 0.5, 0.8724]], "relaxed_in": "r²SCAN", "starting_structure": "a calculated one from the Alexandria database"}, "ground_state": {"method": "r²SCAN", "program": "dft", "energy_above_hull_meV_per_atom": 31, "magnetic_order": "none"}, "notes_on_the_results": {"notes": ["At Sb2, a coarser mesh of k-points changes the quadrupole coupling by 0.02 mm/s.", "By Löwdin's projections, Sb1's valence shell holds 1.51 s and 3.61 p electrons, of which the p orbital along the axis of Vzz holds 1.34 electrons, and the two across it 1.13 each on average; Sb2's valence shell holds 1.58 s and 3.86 p electrons, of which the p orbital along the axis of Vzz holds 1.30 electrons, and the two across it 1.28 each on average. These counts move charge from anions to cations, so they compare only between sites with like neighbours, and to about 0.03 electron. In our tests such counts followed large changes of a gradient, but not always those of about 10%. In a few test crystals an s electron was worth about −19 mm/s of shift, and a p electron +1."]}, "run_times": {"this_property": ["r²SCAN single point with electric field gradients (10 atoms, 2,000 k-points): 38 s on 16 vCPUs (AMD EPYC).", "r²SCAN single point with electric field gradients (10 atoms, 968 k-points): 76 s on 4 vCPUs (AMD EPYC).", "r²SCAN single point (10 atoms, 432 k-points): 45 s on 4 vCPUs (AMD EPYC).", "Together these used 18 vCPU-minutes."]}}